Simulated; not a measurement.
{"formula": "HgGaSeBr", "space_group": "P3m1", "property": "spin–orbit splittings at the band edges", "method": {"name": "r²SCAN with spin–orbit coupling", "program": "dft", "known_error": "In our tests on 11 semiconductors with no atom heavier than tellurium, r²SCAN's split-off energies were typically 5% under the measured ones (in Carrier and Wei, arXiv:cond-mat/0403409), while its gaps are usually too narrow, and its spin splittings have had only one test against measurement (Sakano et al., arXiv:1205.3005)."}, "notes": ["The bands, and so the gap, were made self-consistent with spin–orbit coupling, with no atom moved.", "Coordinates of k are in the reciprocal axes of the conventional cell.", "The remaining notes are on the crystal's structure and ground state.", "The gap in r²SCAN+rVV10 is typically 20 to 30% too narrow, by our tests."], "caution": "The crystal's structure or ground state is in some doubt; see the notes after the results.", "values": {"r²SCAN_gap_without_the_coupling_eV": 1.36, "r²SCAN_gap_with_the_coupling_eV": 1.35, "valence_top_at": "H", "conduction_bottom_at": "near k = (0, 0, 0.49)", "valence_spin_splitting_meV": 22, "conduction_spin_splitting_meV": 4, "conduction_spin_splitting_coefficient_α_eV_Å": 0.31}, "structure": {"cell": {"a": 3.778, "c": 9.298}, "sites": [["Hg", "1a", 0, 0, 0], ["Ga", "1b", "1/3", "2/3", 0.4458], ["Se", "1c", "2/3", "1/3", 0.3266], ["Br", "1b", "1/3", "2/3", 0.6902]], "relaxed_in": "r²SCAN+rVV10", "starting_structure": "a calculated one from the Alexandria database"}, "ground_state": {"method": "r²SCAN+rVV10", "program": "dft", "energy_above_hull_meV_per_atom": 69, "magnetic_order": "none"}, "notes_on_the_results": {"notes": ["Without the coupling, neither edge is a threefold level that lies clear of the other bands, so no split-off energy is given.", "Spins at the valence edge: the band's two branches lie 22 meV apart, with their spins along [0 0 1]. The edge is a valley away from the k-points at which time reversal makes them meet, so it has no linear coefficient. Of such points the band comes nearest to the edge at M, 321 meV lower, near which its branches part by 2αk, with α of 0.08 eV Å along [3 −3 −2], under 0.05 along [1 1 0], and next to nothing at right angles to both.", "Spins at the conduction edge: the band's two branches lie 4.2 meV apart. The edge lies 0.008 Å⁻¹ from A, where time reversal makes them meet, and under 1 meV lower than the band there. Near A they part by 2αk, with a linear coefficient α of 0.31 eV Å across [0 0 1] and next to nothing along it. The spins circle round the point at right angles to k, in Rashba's pattern. Their component along any one axis makes up at most 50% of their squared length, with each direction of k weighted by its splitting squared. Rashba's pattern makes up 100% of the spins' squared length, with the same weights.", "The remaining notes are on the crystal's structure and ground state.", "The crystal's relaxation moved far from the starting structure.", "The crystal's relaxation began in space group Cm with 4 atoms in the primitive cell, and ended within 0.03 Å of the higher symmetry of space group P3m1."]}, "run_times": {"this_property": ["r²SCAN single point, 2 runs (4 atoms): 3 s (72 k-points) and 14 s (320 k-points) on 4 vCPUs.", "r²SCAN single point with band energies, 3 runs (4 atoms, 72 k-points): from 5 s (bands at 30 k-points) to 17 s (bands at 165 k-points) on 4 vCPUs, summing to 32 s.", "r²SCAN+SOC single point with band energies (4 atoms, 72 k-points, with a search for the band edges over many further k-points): 12 s on 16 vCPUs (Intel Xeon).", "Together these used 6.5 vCPU-minutes."]}}